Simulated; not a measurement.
{"formula": "CoPdTe4", "space_group": "C2/m", "property": "optical response and colour of a metal", "method": {"name": "r²SCAN+rVV10", "program": "dft", "known_error": "In our tests on 21 metals, its reflectance near 633 nm missed the measured one by 4 percentage points in the median, but by 19 to 28 in copper, TiN and AuAl₂, and in an earlier test by 38 in VN."}, "notes": ["The spectrum is that of independent particles, without local fields or spin–orbit coupling. The free electrons' damping isn't calculated, but taken as 0.1 eV. The transitions between bands are smeared by 0.1 eV, and their lifetimes, which would smooth peaks and dips, are left out.", "A reflectance is a flat surface's at normal incidence, and the colour is that of its mirror reflection in daylight. They and ε are means over polarisations. The film is free-standing and has that mean ε, and the sunlight is AM1.5G. The sphere is far smaller than the wavelength, and a value for a range is a mean over photon energy.", "Local fields would change ε most for light polarised perpendicular to its layers.", "The lowest plasmon is taken as the first energy at which ε₁ rises through zero with an ε₂ under 2, or under 5 if that zero is sharp. The strongest peak of energy loss can lie far higher. Over 8 eV ε₁ often grazes zero, so the plasmon can be many eV wide, and another zero could have counted. Its energy hasn't been tested against measurement."], "structure": {"cell": {"a": 12.611, "b": 3.889, "c": 6.853, "beta": 122.7}, "sites": [["Co", "2a", 0, 0, 0], ["Pd", "2d", 0, 0.5, 0.5], ["Te", "4i", 0.1263, 0, 0.8119], ["Te", "4i", 0.3775, 0, 0.7229]], "relaxed_in": "r²SCAN+rVV10", "starting_structure": "a calculated one, made by putting other elements into a structure from the Materials Project or the Crystallography Open Database and relaxing it with the learned potential PET-OMat"}, "values": {"unscreened_plasma_energy_of_free_electrons_eV": 4.16, "least_unscreened_plasma_energy_over_polarisations_eV": 3.27, "polarisation_of_plasmon_and_onset": "in the direction in which the crystal conducts best", "lowest_plasmon_eV": 18.2, "interband_onset_eV": null, "reflectance_percent": {"450 nm": 58, "550 nm": 61, "633 nm": 62, "650 nm": 61}, "permittivity_at_633_nm": {"ε1": -5.2, "ε2": 24}, "interband_ε2": {"0.5 eV": 49, "0.75 eV": 44, "1 eV": 36, "1.25 eV": 32, "1.5 eV": 30, "2 eV": 23, "3 eV": 11, "5 eV": 4.7}, "plasmonic_quality_−ε1/ε2_at_633_nm": 0.22, "colour_CIELAB": {"L*": 82, "a*": 1, "b*": 2, "C*": 2}, "sunlight_absorbed_by_an_opaque_piece_percent": 38, "daylight_through_a_10_nm_film_percent": 22, "width_of_hyperbolic_range_eV": 0.0, "absorption_of_a_small_sphere_in_water_um2_per_um3": {"400 to 700 nm": 17, "700 to 1350 nm": 4.4}, "mean_interband_ε2_from_800_to_2500_nm": 37}, "ground_state": {"method": "r²SCAN+rVV10", "program": "dft", "energy_above_hull_meV_per_atom": 10, "magnetic_order": "none"}, "notes_on_the_results": {"notes": ["The free electrons' plasma energy is 4.16 eV (4.8 along b, 4.3 at 3° from c and 3.3 nearly perpendicular to the bc plane). The plasmon is given for light polarised in the direction in which the crystal conducts best. That polarisation's ε₁ first rises through zero at 4.80 eV, but with an ε₂ of 3.9 that is too damped to count as a plasmon. With such a loss a zero counts only if its width is under a fifth of its energy, and this one's width is 1.70 eV. The lowest zero that is sharp, or has little loss, is the plasmon at 18.20 eV.", "Up to 8 eV, the mean ε₂ of the transitions between bands has a local peak of 5.7 at 6.6 eV. For light polarised in the direction in which the crystal conducts best, the ε₂ of the transitions between bands is already over 1 at 0.3 eV, the lowest energy that is looked at, so no onset is given. A clear window, in which it stays under 1 just above the plasmon, is looked for only where the plasmon lies under 5 eV.", "At 633 nm, by axis, ε is −9.3 + 23i along b, −9.1 + 22i at 8° from c and 3.0 + 26i nearly perpendicular to the bc plane. Depending on the polarisation, the reflectance runs from 56 to 65%, a contrast of 9 points.", "Between 0.5 and 5 eV, a small sphere of it in water absorbs with its most prominent peak at 4.52 eV, where its cross-section for each volume is 87 μm² per μm³ and ε is −1.6 + 4.2i for the polarisation that absorbs most. The sphere's plasmon needs ε₁ near −3.5 and a small ε₂.", "From 4.72 eV to 7.19 eV, ε₁ is negative for one polarisation and positive for another, and that is the widest of several such stretches. But to count as hyperbolic it has to be larger in size than ε₂ in both, and no such range is 0.05 eV wide. Within that stretch it comes nearest at 5.83 eV, where ε is −0.86 + 3.9i nearly perpendicular to the bc plane and 0.99 + 4.4i at 6° from c."]}, "run_times": {"this_property": ["r²SCAN+rVV10 single point with independent-particle optics (6 atoms, 480 k-points, 240-point k-mesh for the optics, 100 bands, k·p interpolation between the k-points): 1.7 min on 4 vCPUs (AMD EPYC)."]}}